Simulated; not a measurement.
{"formula": "Mg5In2Al", "space_group": "I4/mmm", "property": "relaxed structure and formation energy", "method": {"name": "r²SCAN", "program": "dft", "known_error": "On alloys and other crystals with few anions or none in our tests, it missed measured formation enthalpies by 0.05 eV per atom and volumes by 1.5% on average. Its competing phases and elements may have used any of our builds. Put on one zero, their energies agreed within 0.13 meV per atom in nine of ten, but about one magnetic run in fifty ended in another state."}, "notes": ["A learned potential took the relaxation's first steps, and DFT finished it. No distortion of lower symmetry was looked for, except any that an order of spins or orbitals brings, so the crystal may be unstable against one.", "The hull is built from a list of measured and predicted phases of these elements, in the same method. Most of those were relaxed by a learned potential and then loosely by DFT, which in a few left the potential's cell as it was.", "The states at the Fermi level are averaged over about 0.1 eV.", "A label such as Mg1 counts that element's sites, in the structure's order.", "The formation energy is relative to hcp Mg, tetragonal In and fcc Al.", "Our list of phases has no other structure of this formula, so none was compared."], "values": {"formation_energy_eV_per_atom": -0.058, "energy_above_hull_meV_per_atom": 47, "cohesive_energy_eV_per_atom": 2.18, "band_gap_eV": 0.0, "states_at_fermi_level_per_eV_per_atom": 0.39, "unenhanced_sommerfeld_coefficient_mJ_per_K2_per_mol_of_atoms": 0.92, "density_g_per_cm3": 3.61, "volume_Å3_per_atom": 21.73, "magnetic_order": "none", "dimensions_of_bonding": 3, "is_polar": false, "nearest_neighbours_Å": {"Mg–Al": 3.07, "Mg–Mg": 3.07, "Mg–In": 3.15}, "neighbours": {"Mg1": "8 Mg at 3.07 Å and 4 Al at 3.16 Å [cuboctahedron]", "Mg2": "6 Mg (2 at 3.07 and 4 at 3.16 Å), 2 Al at 3.07 Å and 4 In (2 at 3.15 and 2 at 3.19 Å) [cuboctahedron]", "In": "8 Mg (4 at 3.15 and 4 at 3.19 Å) and 4 In at 3.16 Å [cuboctahedron]", "Al": "12 Mg (8 at 3.07 and 4 at 3.16 Å) [cuboctahedron]"}, "lowest_mixture_of_other_formulas": [{"formula": "Mg5In2", "space_group": "Ibam", "share_of_atoms": 0.875, "formation_energy_eV_per_atom": -0.119, "structure_is_from": "the Materials Project"}, {"formula": "Al", "share_of_atoms": 0.125}], "energy_above_that_mixture_meV_per_atom": 47}, "structure": {"cell": {"a": 4.471, "c": 17.389}, "sites": [["Mg", "2a", 0, 0, 0], ["Mg", "8g", 0, 0.5, 0.1209], ["In", "4e", 0, 0, 0.2483], ["Al", "2b", 0, 0, 0.5]], "relaxed_in": "r²SCAN", "before_relaxation": {"source": "a calculated one from the Alexandria database", "space_group": "I4/mmm", "cell": {"a": 4.499, "c": 17.568}, "sites": [["Mg", "2a", 0, 0, 0], ["Mg", "8g", 0, 0.5, 0.1203], ["In", "4e", 0, 0, 0.248], ["Al", "2b", 0, 0, 0.5]]}}, "notes_on_the_results": {"notes": ["No moments survive from a start with parallel spins."]}, "run_times": {"relaxation_and_ground_state": ["The learned potential PET-MAD, first guess at the structure, which DFT may not use (8 atoms): 12 s on 4 vCPUs (AMD EPYC).", "r²SCAN single point, 3 runs (8 atoms): from 7 s (75 k-points, spin-polarised) to 11 s (243 k-points, spin-polarised, light settings) on 4 vCPUs (AMD EPYC), summing to 25 s.", "r²SCAN relaxation, 2 runs (8 atoms, 243 k-points): 5 s (3 steps) and 10 s (5 steps) on 4 vCPUs (AMD EPYC).", "r²SCAN relaxation (8 atoms, 512 k-points, 5 steps): 10 s on 16 vCPUs (AMD EPYC).", "r²SCAN single point with band energies (8 atoms, 243 k-points, bands at 127 k-points): 12 s on 4 vCPUs (AMD EPYC).", "Together these used 6.9 vCPU-minutes."]}}